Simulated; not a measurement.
{"film": "amorphous InGaZnO₄ (cooled at 3 K/ps)", "defect": "two H in an oxygen vacancy", "series": "Pairs of H in oxygen vacancies in amorphous InGaZnO₄ (cooled at 3 K/ps), from site to site", "method": "Plane-wave PAW DFT in our DFT code, at the one k-point (¼, ¼, ¼) and at the film's own fixed lattice. r²SCAN found the structures, with the middle of a smooth cutoff at 330 eV in the searches and then at 540 eV. HSE06, DD-PBE0 and HISS are single points at those structures, at 510 eV. DD-PBE0 has 1/ε∞ = 0.275 of exact exchange, by the film's calculated ε∞, and HISS is a double range-separated hybrid. An even number of electrons was relaxed without spin, and then tested for a lower magnetic state in r²SCAN, but in the hybrids only at saddles with a narrow gap. \"HSE06, relaxed\" is no single point, but has each structure converged again in HSE06. At each charge DFT relaxed starting structures about the site, and for a full shell that stayed there a learned potential proposed more. The lowest form at the site was taken, which needn't be the lowest in the cell. Where hops were searched, it then settled, step by step, into any lower minimum that it reaches with its electrons kept, either over less than 0.2 eV or, if that minimum is no hop away, by a way no higher than its lowest hop. Values are for the settled form unless they say otherwise. At charge 0 only forms with both H on metals were searched, and others may lie lower. At +2, which was searched less widely, the pair is H₂, or one H on metal with a hydroxyl near it. A formation energy has the Fermi level at the conduction edge, counts O from ½O₂ and H from ½H₂ at rest, and has Kumagai and Oba's correction for a charge's images. A level (q/q′) is the Fermi level at which those charges tie. Levels are counted from the same method's conduction edge in the perfect cell, with its atoms at rest, so a negative one is in the gap and a positive one in the band. That edge is at Γ, from a 2×2×2 mesh. Electrons that spread over more than a quarter of the atoms are the band's, and give no value. Atoms' shares and charges, lengths and harmonic wavenumbers are r²SCAN's. A free energy adds the ideal gas and three modes for each atom that comes or goes, and no other change in the film's vibrations or edges. To see whether the glass itself had relaxed, each full shell's form was undone, with any missing O put back in the best of up to 25 holes. A form one hop away wasn't, and may include such a gain. It's the end of one of the lowest few hops, and others may end lower. In, Ga and Zn count as bonded to O within 2.65, 2.35 and 2.5 Å, and to H within 2.45, 2.2 and 2.25. A bond to O is broken or made if it passes that by 0.15 Å on both sides. Coordinates are in Å from the O, the vacant site, the H or the middle of two H.", "film's_making": "The film is modelled by 8 cubic, periodic and stoichiometric cells of 168 atoms, with no surface and no hydrogen of their own. A learned potential cooled each from a melt, at 3 K/ps from 1,900 to 700 K, at no pressure. r²SCAN relaxed the cells to zero pressure, though a cube keeps a shear stress of about 1 GPa, and aged them: it put a vacancy (neutral, and +2) or a proton at each O, or a hydride beside each metal atom, relaxed, undid that and relaxed again, and kept any form that was over 0.04 eV lower with no O–O or metal–metal bond. A wider search can still find lower ones. A sputtered or ALD film isn't made so, and its structure may differ.", "known_errors": "At 34 sites r²SCAN's search was repeated with twice the effort and another seed. Of their 60 forms, 49 kept their energy within 0.05 eV. Seven came out lower, by up to 0.4 eV (about 30% of r²SCAN's gap), and four higher, by up to 0.75. Forms in five compositions were relaxed again in cells eight times as large, in r²SCAN at the lower cutoff and with no new search. Some bare vacancies then gave their electrons to the band, and fell by 0.4 to 1.5 eV (30% of r²SCAN's gap or more), so the small cell can hold forms that a film wouldn't. They were all three neutral ones whose filled level lay within 0.3 eV of the conduction edge, three of 13 from there to 0.7, and seven of nine at +1 within 0.6, but none of 13 deeper forms. With electrons kept at the defect, 39 levels moved by 0.05 eV (root mean square; 4% of that gap), and 81 formation energies by 0.06, but 20 others, in which more than five atoms move over 0.5 Å, by 0.18 (15%). At the same structures, 16 r²SCAN levels differed in VASP by 0.04 eV, and 40 formation energies by 0.07 (root mean squares; 3 and 5% of the gap). From each method's conduction edge, 29 levels lay on average 0.57 eV higher in r²SCAN than in the RPA with G₀W₀'s edge, and 0.40 higher in HSE06 (19 and 14% of G₀W₀'s gap). DD-PBE0's and HISS's differed from the RPA's by 2 and 5% of it (root mean squares), though their gaps are 17% wider.", "lab_check": "We found no measured thermodynamic level or formation energy of this defect in an amorphous film, so those and their trends with composition are unchecked. HSE06's gap of amorphous InGaZnO₄ is 21% under measured ones, and DD-PBE0's and HISS's are 8 to 9% over.", "cell": {"atoms": "In24 Ga24 Zn24 O96", "side_Å": 12.9, "film's_density_g/cm³": 5.88}, "site": "cell 7, site 114 (In3Zn), an O that was chosen at random, apart from its cell's others", "that_O_in_the_perfect_film": {"its_metals_(and_how_many_O_each_has)": "Zn at 1.98 Å (4 O), In at 2.15 Å (7 O), In at 2.17 Å (6 O), In at 2.19 Å (5 O)", "Bader_charge_e": -1.29, "electron's_potential_energy_over_the_mean_at_O_eV": 0.35}, "cell's_gap_eV": {"r²SCAN": 1.55, "HSE06": 2.64, "DD-PBE0": 3.58, "HISS": 3.56, "HSE06, relaxed": 2.7}, "calculated_static_permittivity_in_the_correction": 12.8, "charges": [{"charge": "+2", "starting_structures": "31, of which 2 went to another place or bonding", "hydrogen_is": "one H on metal and a hydroxyl", "hydrogen": [{"nearest_O_Å": 2.611, "its_metals": "In at 1.92 Å (5 O), In at 1.99 Å (5 O)", "other_H_Å": 3.559, "Bader_charge_e": -0.48}, {"nearest_O_Å": 0.987, "next_O_Å": 1.79, "between_those_O_Å": 2.72, "nearest_O's_metals": "Ga at 1.97 Å (5 O), In at 2.14 Å (5 O)", "other_H_Å": 3.559, "Bader_charge_e": 0.6}], "from_the_chosen_site_Å": 2.16, "film's_change": {"furthest_move": "Zn by 0.80 Å", "move_over_0.5_Å": "1 Zn", "bonds_broken": "1 Zn–O", "bonds_made": "2 Zn–O"}, "H's_wavenumbers_cm⁻¹": [3288, 1408, 1090, 875, 808, 656], "formation_energy_eV": {"r²SCAN": 2.56, "HSE06": 2.8, "DD-PBE0": 3.62, "HISS": 3.78, "HSE06, relaxed": 2.91}, "of_which_the_images'_correction_in_r²SCAN_eV": 0.42, "to_add_for_a_free_energy_eV": {"for its O, against 0.2 bar of O₂": {"100 °C": -0.39}, "for its H, against 0.05 bar of H₂": {"100 °C": 0.74}, "note": "Those two gases can't be in equilibrium together. In H₂, water sets a far lower potential for O, which wasn't calculated."}}, {"charge": "+1", "starting_structures": "2, of which 2 gave electrons to the conduction band", "no_form": "r²SCAN found none here, and the hybrids weren't tried."}, {"charge": "0", "starting_structures": "39, of which 1 went to another place or bonding", "hydrogen_is": "two H on metals", "hydrogen": [{"nearest_O_Å": 2.55, "its_metals": "In at 1.97 Å (5 O), In at 2.03 Å (6 O)", "other_H_Å": 2.35, "Bader_charge_e": -0.53}, {"nearest_O_Å": 2.607, "its_metals": "Zn at 1.66 Å (3 O), In at 2.13 Å (4 O)", "other_H_Å": 2.35, "Bader_charge_e": -0.47}], "from_the_chosen_site_Å": 0.4, "film's_change": {"furthest_move": "Zn by 0.66 Å", "move_over_0.5_Å": "1 Zn and 1 O", "bonds_broken": "1 Zn–O", "bonds_made": "1 Zn–O"}, "atoms_within_3.5_Å_xyz": "H 0.83 0.40 0.74; H -0.83 -0.40 -0.74; Zn -0.48 -1.67 0.28; In -0.68 1.71 -1.05; In 2.14 -0.26 -0.66; O 1.02 0.89 -2.05; In -0.29 0.88 2.28; O -1.60 1.73 0.86; O 1.44 -2.10 0.52; O -1.13 -1.20 2.27; O 2.83 1.83 0.08; O -1.57 -3.05 -0.50; Ga 2.62 1.24 1.91; O 1.57 -0.15 3.11; O -3.41 -0.77 -0.13", "H's_wavenumbers_cm⁻¹": [1417, 1305, 1015, 798, 713, 628], "formation_energy_eV": {"r²SCAN": 4.57, "HSE06": 4.44, "DD-PBE0": 4.47, "HISS": 4.77, "HSE06, relaxed": 4.43}, "a_lower_form_one_hop_away": {"hop": "H moves among the metals", "barrier_in_r²SCAN_eV": 0.69, "formation_energy_eV": {"r²SCAN": 4.48, "HSE06": 4.4, "DD-PBE0": 4.44, "HISS": 4.79, "HSE06, relaxed": 4.4}}, "to_add_for_a_free_energy_eV": {"for its O, against 0.2 bar of O₂": {"100 °C": -0.39}, "for its H, against 0.05 bar of H₂": {"100 °C": 0.59}, "note": "Those two gases can't be in equilibrium together. In H₂, water sets a far lower potential for O, which wasn't calculated."}}], "level_(+2/0)_from_the_conduction_edge_eV": {"r²SCAN": 1.01, "HSE06": 0.82, "DD-PBE0": 0.42, "HISS": 0.49, "HSE06, relaxed": 0.76}, "that_level_with_the_lower_forms_one_hop_away_eV": {"r²SCAN": 0.96, "HSE06": 0.8, "DD-PBE0": 0.41, "HISS": 0.51, "HSE06, relaxed": 0.75}, "stable_charge_at_the_conduction_edge,_before_any_hop": {"r²SCAN": "+2", "HSE06": "+2", "DD-PBE0": "+2", "HISS": "+2", "HSE06, relaxed": "+2"}, "those_methods_agree_on_it": true, "formation_energy_of_this_site's_vacancy_with_no_H,_before_any_settling_elsewhere,_by_charge_eV": {"+2": {"r²SCAN": 3.08, "HSE06": 3.32, "DD-PBE0": 4.18, "HISS": 4.46, "HSE06, relaxed": 3.39}, "0": {"r²SCAN": 4.15, "HSE06": 3.91, "DD-PBE0": 4.0, "HISS": 4.39, "HSE06, relaxed": 3.89}}, "energy_of_filling_it_from_H₂,_for_each_H,_with_electrons_at_the_conduction_edge_eV": {"from charge 0 to 0": {"r²SCAN": 0.21, "HSE06": 0.26, "DD-PBE0": 0.24, "HISS": 0.19, "HSE06, relaxed": 0.27}, "from charge +2 to 0": {"r²SCAN": 0.75, "HSE06": 0.56, "DD-PBE0": 0.14, "HISS": 0.16, "HSE06, relaxed": 0.52}}, "note_on_the_runs": "A run of rough relaxations has up to four, with the time of all and the steps of the longest.", "run_times": ["rough r²SCAN relaxations of a search, in our DFT code, 30 runs (168 to 169 atoms): 52 to 488 s each on 8 vCPUs (AMD EPYC).", "relaxations with a learned potential, and not DFT, 2 runs (169 atoms): 5 to 8 s each on one shared H100.", "r²SCAN relaxation and single point, in our DFT code, 3 runs (168 to 169 atoms): 175 to 257 s each on 8 vCPUs (AMD EPYC).", "single points in HSE06, DD-PBE0, HISS, with the search for lower states, in our DFT code, 3 runs (168 to 169 atoms): 48 to 90 s each on one H200.", "HSE06 relaxation and single point, in our DFT code, 3 runs (168 to 169 atoms): 21 to 33 s each on one H200.", "r²SCAN force constants by finite differences, in our DFT code, 3 runs (168 to 169 atoms): 211 to 711 s each on 8 vCPUs (AMD EPYC).", "the molecule O₂ in each method, in our DFT code (2 atoms): 256 s on 8 vCPUs (AMD EPYC).", "the molecule H₂ in each method, in our DFT code (2 atoms): 149 s on 8 vCPUs (AMD EPYC).", "single points in r²SCAN, HSE06, DD-PBE0, HISS, with the search for lower states, in our DFT code (168 atoms): 124 s on one H200.", "single points in HSE06, with the search for lower states, in our DFT code (168 atoms): 36 s on one H200."]}